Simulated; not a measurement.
{"formula": "CsHgBeF6", "space_group": "C2", "property": "altermagnetism and spin splitting", "method": {"name": "r²SCAN", "program": "dft", "known_error": "Its classing of a given order agreed with a second analysis for all 137 antiferromagnets in our tests, so it is as sure as the calculated order and structure."}, "notes": ["In the calculated order, spins are opposed in all of the Hg–Hg pairs at 5.35 Å and in none at 5.45 Å. The real crystal's pattern can be another.", "The values leave out spin–orbit coupling.", "The remaining notes are on the crystal's structure and ground state.", "r²SCAN can choose the wrong magnetic order, or give one to a crystal that really has none."], "caution": "The crystal's structure or ground state is in some doubt; see the notes after the results.", "values": {"is_altermagnet": false, "largest_spin_moment_within_a_sphere_μB": 0.3}, "structure": {"cell": {"a": 5.449, "b": 9.202, "c": 6.35, "beta": 89.68}, "sites": [["Cs", "2a", 0, 0, 0], ["Hg", "2b", 0, 0.3037, 0.5], ["Be", "2b", 0, 0.6297, 0.5], ["F", "4c", 0.1836, 0.5307, 0.3853], ["F", "4c", 0.1531, 0.7288, 0.6525], ["F", "4c", 0.143, 0.302, 0.7884]], "relaxed_in": "r²SCAN", "starting_structure": "a calculated one from the Alexandria database"}, "ground_state": {"method": "r²SCAN", "program": "dft", "energy_above_hull_meV_per_atom": 39, "magnetic_order": "antiferromagnetic"}, "notes_on_the_results": {"notes": ["It isn't an altermagnet, since a translation takes one spin's atoms to the other's, which makes the two spins' bands the same at every k-point. None of the orders that were searched is one.", "The remaining notes are on the crystal's structure and ground state.", "The crystal's relaxation moved far from the starting structure.", "Where a spin is spread over several atoms, as here, the gap in r²SCAN was typically about half of HSE06's in our tests."]}}